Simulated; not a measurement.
{"formula": "PbPuO5", "space_group": "C2/c", "property": "relaxed structure and formation energy", "method": {"name": "r²SCAN", "program": "dft", "known_error": "On compounds of Pa to Cm in our tests, with or without rVV10, it missed over 50 measured formation enthalpies by 0.07 to 0.08 eV per atom and 147 volumes by 2.2% on average."}, "notes": ["A learned potential took the relaxation's first steps, and DFT finished it. No distortion of lower symmetry was looked for, except any that an order of spins or orbitals brings, so the crystal may be unstable against one.", "The values with spin–orbit coupling rest on a further run, with no atom moved and the spins started along c. All the others leave it out. With Pa to Cm we haven't tested the coupling's effect on the formation energy against measurement, and it can differ much between functionals and between programs.", "The hull is built from a list of measured and predicted phases of these elements, in the same method. Most of those were relaxed by a learned potential and then loosely by DFT, which in a few left the potential's cell as it was.", "In our tests the cohesive energies of Th to Cm missed by up to 1 eV per atom.", "Without spin–orbit coupling, which lowers free atoms of Tl, Pb, Bi and Po, the cohesive energy is too high.", "The density takes Pu's mass number as 244.", "A label such as O1 counts that element's sites, in the structure's order.", "The formation energy is relative to fcc Pb, distorted δ-Pu (not its usual form, antiferromagnetic in r²SCAN, unlike the real metal) and O₂ molecules.", "Our list of phases has no other structure of this formula, so none was compared.", "Plutonium has no stable isotope, so this crystal is radioactive.", "With spin–orbit coupling a gap in r²SCAN is usually too narrow, so it needn't be nearer the real one than the gap without.", "r²SCAN can choose the wrong magnetic order, or give one to a crystal that really has none."], "caution": "Some of these results are doubtful; see the notes after them.", "structure": {"cell": {"a": 9.608, "b": 6.675, "c": 8.444, "beta": 115.9}, "sites": [["Pb", "4e", 0, 0.442, 0.25], ["Pu", "4a", 0, 0, 0], ["O", "4e", 0, 0.0873, 0.25], ["O", "8f", 0.0195, 0.2782, 0.9736], ["O", "8f", 0.2106, 0.0334, 0.61]], "relaxed_in": "r²SCAN", "before_relaxation": {"source": "a calculated one from the Alexandria database", "space_group": "C2/c", "cell": {"a": 9.75, "b": 6.818, "c": 8.407, "beta": 115.76}, "sites": [["Pb", "4e", 0, 0.4483, 0.25], ["Pu", "4a", 0, 0, 0], ["O", "4e", 0, 0.0872, 0.25], ["O", "8f", 0.0079, 0.2789, 0.9675], ["O", "8f", 0.2122, 0.011, 0.6094]]}}, "values": {"formation_energy_eV_per_atom": -1.723, "energy_above_hull_meV_per_atom": 228, "cohesive_energy_eV_per_atom": 4.62, "band_gap_eV": 0.5, "gap_is_direct": true, "least_direct_gap_eV": 0.5, "density_g_per_cm3": 7.24, "volume_Å3_per_atom": 17.4, "magnetic_order": "ferrimagnetic", "kind_of_order_is_decided_in_this_method": true, "net_moment_μB_per_formula_unit": 0.0, "formation_energy_with_spin_orbit_eV_per_atom": -1.769, "band_gap_with_spin_orbit_eV": 0.38, "dimensions_of_bonding": 3, "is_polar": false, "nearest_neighbours_Å": {"Pu–O": 1.83, "Pb–O": 2.37}, "neighbours": {"Pb": "7 O at 2.37 to 2.66 Å [distorted PbO₇ pentagonal bipyramid]", "Pu": "6 O (2 at 1.83, 2 at 1.89 and 2 at 2.19 Å) [PuO₆ octahedron, uneven bonds, angles 84 to 96°]", "O1": "2 Pu at 2.19 Å and 1 Pb at 2.37 Å", "O2": "1 Pu at 1.89 Å and 2 Pb at 2.60 and 2.66 Å", "O3": "1 Pu at 1.83 Å and 1 Pb at 2.51 Å"}, "shortest_distances_of_other_pairs_Å": {"Pb–Pu": 3.63}, "lowest_mixture_of_other_formulas": [{"formula": "PbO2", "space_group": "P4_2/mnm", "share_of_atoms": 0.429, "formation_energy_eV_per_atom": -0.964, "structure_is_from": "the Materials Project"}, {"formula": "PuO2", "space_group": "Fm-3m", "share_of_atoms": 0.429, "formation_energy_eV_per_atom": -3.581, "structure_is_from": "the Materials Project"}, {"formula": "O2", "space_group": "C2/m", "share_of_atoms": 0.143, "formation_energy_eV_per_atom": -0.028, "structure_is_from": "the Materials Project"}], "energy_above_that_mixture_meV_per_atom": 228}, "notes_on_the_results": {"notes": ["Through its 7 O, Pb shares edges with 2 Pb and 2 Pu, and corners with 4 Pu. Through its 6 O, Pu shares edges with 2 Pb, and corners with 4 Pb and 2 Pu (Pu–O–Pu 149°).", "The band gap is direct, at a point near k = (0.18, 0, −0.28). Both edges of the gap belong to the spin of the positive moments. The conduction bands are as low at Γ, to within 0.01 eV. Here k is in the reciprocal axes of the conventional cell.", "Spin–orbit coupling changes the gap by at most a third, and on average narrows the direct gaps by under a third of the least one, so the bands are taken not to be inverted by it.", "Where a spin is spread over several atoms, as here, the gap in r²SCAN was typically about half of HSE06's in our tests."]}, "run_times": {"relaxation_and_ground_state": ["The learned potential PET-OMat, first guess at the structure, which DFT may not use (14 atoms): 8 s on 4 vCPUs (AMD EPYC).", "r²SCAN single point, 3 runs (14 atoms): from 12 s (75 k-points, light settings) to 30 s (75 k-points, spin-polarised, light settings) on 4 vCPUs (AMD EPYC), summing to 58 s.", "r²SCAN single point, 4 runs (14 atoms): from 17 s (180 k-points) to 93 s (240 k-points, spin-polarised) on 16 vCPUs, summing to 3.5 min.", "r²SCAN relaxation, 3 runs (14 atoms): from 63 s (75 k-points, 6 steps) to 7.3 min (189 k-points, spin-polarised, 10 steps) on 16 vCPUs, summing to 12 min.", "r²SCAN single point with band energies, 4 runs (14 atoms, spin-polarised): from 30 s (63 k-points, bands at 19 k-points) to 89 s (180 k-points, bands at 170 k-points) on 16 vCPUs (Intel Xeon), summing to 4.3 min.", "r²SCAN+SOC single point with band energies, 2 runs (14 atoms, 63 k-points): 3.4 min (bands at 19 k-points) and 9.0 min (with a search for the band edges over many further k-points) on 16 vCPUs (Intel Xeon).", "Together these used 8.7 vCPU-hours."]}}